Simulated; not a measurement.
{"formula": "AuSn2As", "space_group": "R-3m", "property": "Mössbauer parameters", "of": {"nucleus": "197Au"}, "method": {"name": "r²SCAN", "program": "dft", "known_error": "Those of linear gold(I) were 11 to 38% too small, and those of square-planar gold(III) up to 1.9 mm/s off, most of all where the measured one is near zero."}, "notes": ["Spin–orbit coupling is left out, which can move the gradients at and beside Au and Sn. In our tests it moved some heavy elements' by next to nothing, and Bi's in Bi₂Se₃ by over half.", "The line was fitted to shifts from −1.47 to +2.45 mm/s, so one outside that range may be further off."], "structure": {"cell": {"a": 3.963, "c": 20.638}, "sites": [["Au", "3a", 0, 0, 0], ["Sn", "6c", 0, 0, 0.2502], ["As", "3b", 0, 0, 0.5]], "relaxed_in": "r²SCAN", "starting_structure": "a calculated one from the Alexandria database"}, "values": {"sites": {"Au": {"isomer_shift_mm_per_s": null, "quadrupole_splitting_mm_per_s": -0.87, "Vzz_1e21_V_per_m2": -8.2, "asymmetry": 0, "Vzz_axis": "along c"}}}, "ground_state": {"method": "r²SCAN", "program": "dft", "energy_above_hull_meV_per_atom": 21, "magnetic_order": "none"}, "notes_on_the_results": {"notes": ["The parameters are for atoms at rest. Velocities are for the γ ray of 77.3 keV. The splitting has the sign of eQVzz, for the ground level's tabulated quadrupole moment Q of +547 mb (Stone, IAEA, INDC(NDS)-0833, 2021).", "At Au the isomer shift comes out as +4.97 mm/s.", "By Löwdin's projections in the DFT code, Au's d orbitals hold 9.64 electrons, and dxy + dx²−y² − (dxz + dyz)/2 − dz² is +0.02, with z along the axis of Vzz. These counts move charge from anions to cations, so they compare only between sites with like neighbours, and to about 0.03 electron. A positive imbalance makes Vzz more positive, but uneven p orbitals, which aren't counted, often outweigh it.", "The isomer shift is against a source in Pt, from the density at the nucleus by a straight line that is fitted to the measured shifts of 12 sites. It misses those by nearly a fifth of their range, so the shift isn't given as a value."]}, "run_times": {"this_property": ["r²SCAN single point with electric field gradients (4 atoms, 10,976 k-points): 2.2 min on 4 vCPUs (Intel Xeon).", "r²SCAN single point with electric field gradients on a coarser k-mesh as a check (4 atoms, 4,624 k-points): 72 s on 4 vCPUs (Intel Xeon).", "r²SCAN single point (4 atoms, 2,704 k-points): 28 s on 4 vCPUs (AMD EPYC).", "Together these used 16 vCPU-minutes."]}}